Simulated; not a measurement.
{"formula": "Nd2Sn2O7", "space_group": "Fd-3m", "property": "phonon spectrum", "method": {"name": "harmonic phonons by finite displacements in r²SCAN", "program": "Our DFT code for the forces and phonopy 4.13 for the interpolation, with our own scripts for the force constants and sums", "known_error": "In our tests of r²SCAN on insulators without moments, the highest optical frequency at Γ, without any longitudinal shift, was typically 1.3% from the measured one (91 crystals) and the entropy at 298 K 1.2% (62), with nine in ten within about 6 and 4%, but one soft polar mode was 30% too low."}, "notes": ["The force constants are from frozen waves at 3 distinct wavevectors, on a superlattice that is at least 15 Å across.", "The LO–TO splitting is from Born charges and ε∞ found by perturbation theory in our DFT code with r²SCAN.", "The sums over the modes are given whether or not the crystal survives to each temperature, and leave out anharmonicity and thermal expansion.", "The sums also lack the part of the 4f electrons that are held in the core.", "An instability between the calculated wavevectors could be missed, as could a weak one to a uniform strain.", "The Debye temperature is that of a Debye spectrum with the same mean frequency, and can lie far from the usual one, which rests on the sound waves.", "The dispersion's lines are in the reciprocal axes of the conventional cell, and run from Γ up to the wave that doubles the primitive cell. A point with * is interpolated, which is least sure for the lowest branches, and can make a real mode imaginary. At ζ = 0 the longitudinal modes have their shift for that direction.", "Our tests of these vibrations against measurement had no crystal with a partly filled 4f shell in the core.", "The values leave out spin–orbit coupling.", "The remaining notes are on the crystal's structure and ground state.", "Nd is calculated as trivalent, with its 4f electrons held in the core, so their moment and levels are left out. Its PAW file is pslibrary's, regenerated with an added f projector that was set by agreement with VASP.", "The gap in r²SCAN is usually too narrow, but the 4f levels that are left out, above all Pr's and Tb's, can really lie inside a wide gap, and make the real one narrower still.", "The ground state's values with spin–orbit coupling are our DFT code's without it, plus the changes that VASP finds in r²SCAN, since our DFT code can't add it with our PAW files that hold 4f electrons in the core."], "values": {"has_imaginary_modes": false, "highest_frequency_cm-1": 725, "optical_frequencies_at_gamma_cm-1": [64, 64, 64, 100, 100, 107, 107, 107, 142, 142, 142, 159, 159, 159, 190, 190, 208, 208, 208, 251, 251, 251, 253, 277, 285, 285, 285, 309, 309, 309, 316, 316, 316, 345, 345, 355, 355, 355, 390, 390, 413, 413, 413, 417, 417, 417, 455, 489, 516, 516, 516, 545, 545, 545, 586, 586, 586, 661, 661, 661, 708, 708, 708], "frequencies_at_zone_boundary_cm-1": {"L": [66, 71, 71, 79, 79, 104, 104, 115, 115, 135, 137, 137, 151, 163, 170, 170, 180, 180, 181, 187, 208, 208, 214, 214, 238, 248, 257, 282, 283, 288, 288, 308, 308, 316, 316, 327, 350, 350, 380, 380, 384, 384, 404, 404, 413, 416, 416, 422, 464, 465, 515, 530, 537, 539, 539, 548, 548, 587, 587, 635, 635, 649, 662, 715, 715, 722], "X": [74, 74, 86, 86, 94, 94, 109, 109, 134, 134, 138, 138, 167, 167, 170, 170, 181, 181, 182, 182, 202, 202, 214, 214, 232, 232, 258, 258, 274, 274, 305, 305, 314, 314, 329, 329, 360, 360, 368, 368, 379, 379, 393, 393, 419, 419, 426, 426, 464, 464, 523, 523, 535, 535, 543, 543, 574, 574, 603, 603, 648, 648, 688, 688, 724, 724]}, "dispersion_cm-1": {"(ζ, 0, 0)": {"ζ = 0": [0, 0, 0, 64, 64, 64, 100, 100, 107, 107, 114, 142, 142, 148, 159, 159, 159, 190, 190, 207, 207, 237, 251, 251, 251, 253, 277, 285, 285, 285, 309, 309, 309, 316, 316, 318, 345, 345, 355, 355, 390, 390, 413, 413, 413, 417, 417, 417, 455, 489, 496, 516, 516, 516, 545, 545, 545, 586, 586, 661, 661, 661, 667, 708, 708, 708], "ζ = 1/2*": [53, 53, 72, 73, 73, 95, 98, 114, 116, 116, 135, 138, 138, 156, 156, 162, 168, 188, 195, 196, 196, 233, 233, 235, 241, 259, 265, 270, 279, 288, 295, 295, 309, 309, 324, 324, 353, 356, 356, 374, 383, 385, 406, 406, 416, 416, 419, 422, 459, 472, 518, 518, 521, 542, 542, 545, 548, 581, 581, 646, 653, 653, 673, 702, 717, 717], "ζ = 1": [74, 74, 86, 86, 94, 94, 109, 109, 134, 134, 138, 138, 167, 167, 170, 170, 181, 181, 182, 182, 202, 202, 214, 214, 232, 232, 258, 258, 274, 274, 305, 305, 314, 314, 329, 329, 360, 360, 368, 368, 379, 379, 393, 393, 419, 419, 426, 426, 464, 464, 523, 523, 535, 535, 543, 543, 574, 574, 603, 603, 648, 648, 688, 688, 724, 724]}, "(ζ, ζ, 0)": {"ζ = 0": [0, 0, 0, 64, 64, 64, 100, 100, 107, 107, 114, 142, 142, 148, 159, 159, 159, 190, 190, 207, 207, 237, 251, 251, 251, 253, 277, 285, 285, 285, 309, 309, 309, 316, 316, 318, 345, 345, 355, 355, 390, 390, 413, 413, 413, 417, 417, 417, 455, 489, 496, 516, 516, 516, 545, 545, 545, 586, 586, 661, 661, 661, 667, 708, 708, 708], "ζ = 1/2*": [67, 70, 75, 77, 87, 97, 108, 116, 125, 127, 137, 138, 141, 155, 156, 174, 174, 182, 191, 199, 201, 207, 217, 227, 233, 248, 266, 271, 280, 284, 292, 299, 313, 315, 319, 324, 352, 361, 372, 379, 381, 383, 400, 405, 414, 416, 418, 424, 463, 467, 520, 528, 529, 536, 544, 544, 548, 592, 594, 616, 640, 655, 671, 708, 716, 724], "ζ = 1": [74, 74, 86, 86, 94, 94, 109, 109, 134, 134, 138, 138, 167, 167, 170, 170, 181, 181, 182, 182, 202, 202, 214, 214, 232, 232, 258, 258, 274, 274, 305, 305, 314, 314, 329, 329, 360, 360, 368, 368, 379, 379, 393, 393, 419, 419, 426, 426, 464, 464, 523, 523, 535, 535, 543, 543, 574, 574, 603, 603, 648, 648, 688, 688, 724, 724]}, "(ζ, ζ, ζ)": {"ζ = 0": [0, 0, 0, 64, 64, 64, 100, 100, 107, 107, 114, 142, 142, 148, 159, 159, 159, 190, 190, 207, 207, 237, 251, 251, 251, 253, 277, 285, 285, 285, 309, 309, 309, 316, 316, 318, 345, 345, 355, 355, 390, 390, 413, 413, 413, 417, 417, 417, 455, 489, 496, 516, 516, 516, 545, 545, 545, 586, 586, 661, 661, 661, 667, 708, 708, 708], "ζ = 1/4*": [46, 46, 65, 74, 74, 87, 103, 103, 111, 111, 134, 139, 139, 155, 159, 161, 161, 190, 190, 204, 204, 224, 237, 237, 247, 254, 264, 284, 287, 287, 292, 303, 303, 313, 313, 324, 349, 349, 371, 371, 386, 386, 411, 411, 412, 415, 415, 420, 459, 473, 516, 516, 528, 528, 544, 545, 545, 587, 587, 649, 649, 657, 662, 712, 712, 716], "ζ = 1/2": [66, 71, 71, 79, 79, 104, 104, 115, 115, 135, 137, 137, 151, 163, 170, 170, 180, 180, 181, 187, 208, 208, 214, 214, 238, 248, 257, 282, 283, 288, 288, 308, 308, 316, 316, 327, 350, 350, 380, 380, 384, 384, 404, 404, 413, 416, 416, 422, 464, 465, 515, 530, 537, 539, 539, 548, 548, 587, 587, 635, 635, 649, 662, 715, 715, 722]}}, "density_of_states": {"bin_width_cm-1": 40, "percent_of_modes": [0, 5, 8, 9, 9, 7, 6, 9, 5, 8, 8, 3, 1, 9, 3, 2, 4, 3, 2]}, "mean_frequency_cm-1": 336, "mean_frequency_by_element_cm-1": {"Nd": 133, "Sn": 215, "O": 428}, "debye_temperature_of_the_mean_frequency_K": 645, "widest_gap_cm-1": 29, "branch_groups": [{"branches": 36, "range_cm-1": [0, 329], "kinetic_energy_percent": {"O": 39, "Nd": 32, "Sn": 29}}, {"branches": 12, "range_cm-1": [345, 426], "kinetic_energy_percent": {"O": 89}}, {"branches": 2, "range_cm-1": [455, 489], "kinetic_energy_percent": {"O": 99}}, {"branches": 16, "range_cm-1": [496, 725], "kinetic_energy_percent": {"O": 96}}], "zero_point_energy_meV_per_atom": 62.5, "vibrational_free_energy_meV_per_atom": {"50 K": 62, "100 K": 61, "200 K": 51, "298 K": 33, "600 K": -57, "1000 K": -233}, "vibrational_entropy_J_per_K_mol_atoms": {"50 K": 1.4, "100 K": 5.2, "200 K": 13.5, "298 K": 20.6, "600 K": 35.8, "1000 K": 48.0}, "isochoric_heat_capacity_J_per_K_mol_atoms": {"50 K": 3.2, "100 K": 8.4, "200 K": 15.8, "298 K": 19.6, "600 K": 23.3, "1000 K": 24.3}, "isochoric_specific_heat_at_298_K_J_per_g_K": 0.338, "mean_on_site_force_constant_N_per_m": {"Nd": 202, "Sn": 415, "O": 196}, "rms_displacement_along_one_axis_at_298_K_Å": {"Nd": 0.072, "Sn": 0.053, "O": 0.074}, "rms_displacement_along_one_axis_at_0_K_Å": {"Nd": 0.033, "Sn": 0.029, "O": 0.054}}, "measured": ["Measured: highest zone-centre phonon 720 cm⁻¹ (Raman)."], "structure": {"origin_choice": 2, "cell": {"a": 10.616}, "sites": [["Nd", "16c", 0, 0, 0], ["Sn", "16d", 0.5, 0.5, 0.5], ["O", "8a", 0.125, 0.125, 0.125], ["O", "48f", 0.4175, 0.125, 0.125]], "relaxed_in": "r²SCAN", "starting_structure": "a calculated one from the Materials Project"}, "ground_state": {"method": "r²SCAN", "program": "our DFT code", "energy_above_hull_meV_per_atom": 0, "magnetic_order_without_4f_moments": "none"}, "notes_on_the_results": {"notes": ["The optical frequencies at Γ are without the shift of the longitudinal modes, which takes none above the highest.", "The zone's boundary is listed only where a wave doubles the cell. The softest mode there has 100% of its kinetic energy on Nd, and moves the atoms mostly across the wavevector. Nd moves furthest."]}, "run_times": {"this_property": ["Our DFT code, r²SCAN single point (22 atoms, 4×4×4 k-mesh): 16 s on 4 vCPUs (AMD EPYC).", "Our DFT code, r²SCAN single point, 19 runs: from 14 s (22 atoms, 4×4×4 k-mesh) to 35 s (44 atoms, 32 k-points) on 16 vCPUs (AMD EPYC), summing to 8.0 min.", "Our DFT code, r²SCAN DFPT permittivity and Born charges with their ground state (22 atoms, 3×3×3 k-mesh, 4×4×4 k-mesh for the field's response in a reduced basis): 1.8 min on 16 vCPUs (AMD EPYC).", "phonopy, phonon spectrum and thermal properties from given force constants (22 atoms): 4 s on 4 vCPUs (AMD EPYC).", "phonopy, phonon density of states from given force constants (22 atoms): 3 s on 4 vCPUs (AMD EPYC).", "phonopy, phonon dispersion from given force constants (22 atoms): 2 s on 4 vCPUs (AMD EPYC).", "Together these used 2.6 vCPU-hours."]}}